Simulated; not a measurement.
{"formula": "ScFe2RuC", "space_group": "P4/mmm", "property": "plasma frequency and Fermi velocity", "method": {"name": "r²SCAN", "program": "The DFT code and BoltzTraP2 26.3.1", "known_error": "In our tests on 28 metals, its plasma frequencies missed the measured ones by 13% in the median and were mostly too high, most of all in the magnets Fe and FeSn, at 1.7 and 2.6 times the measured."}, "notes": ["BoltzTraP2 interpolated the bands from 165 irreducible k-points. The sums over the Fermi surface are at 300 K, without spin–orbit coupling. The plasma frequency is Drude's, unscreened. All electrons are taken to have one mean free path λ, which isn't calculated. Correlations that make electrons heavier are left out.", "These are the figures of the magnetic order that is given, and can change much with that order.", "The remaining notes are on the crystal's structure and ground state.", "r²SCAN puts the magnetic metals Cr, Fe and Co too low in energy beside many of their compounds, so one that has been made can seem unstable, most of all where that element is among its competing phases.", "r²SCAN can give a metal moments that are too large, or that the real one lacks, and can choose the wrong order."], "structure": {"cell": {"a": 3.914, "c": 4.056}, "sites": [["Sc", "1a", 0, 0, 0], ["Fe", "2e", 0, 0.5, 0.5], ["Ru", "1c", 0.5, 0.5, 0], ["C", "1d", 0.5, 0.5, 0.5]], "relaxed_in": "r²SCAN", "starting_structure": "a calculated one from the Alexandria database"}, "values": {"plasma_frequency_eV": 3.1, "rms_fermi_velocity_1e5_m_per_s": 3.67, "resistivity_times_mean_free_path_1e-16_ohm_m2": 19.7, "lowest_plasma_frequency_eV": 2.3, "highest_plasma_frequency_eV": 3.43, "resistivity_times_mean_free_path_along_best_axis_1e-16_ohm_m2": 16.1, "resistivity_times_mean_free_path_along_worst_axis_1e-16_ohm_m2": 35.6}, "ground_state": {"method": "r²SCAN", "program": "dft", "energy_above_hull_meV_per_atom": 145, "magnetic_order": "antiferromagnetic"}, "notes_on_the_results": {"notes": ["The plasma frequency is 3.43 eV in the ab plane and 2.30 along c, with a root mean square of 3.10. On their own k-mesh, these sums have 0.34 states per eV and atom at the Fermi level.", "The resistivity times λ is 16.1 × 10⁻¹⁶ Ω m² in the ab plane and 35.6 along c, with a harmonic mean of 19.7."]}, "run_times": {"this_property": ["r²SCAN single point with band energies, 3 runs (10 atoms, 726 k-points, spin-polarised): from 16 s (bands at 72 k-points) to 31 s (bands at 320 k-points) on 16 vCPUs (AMD EPYC), summing to 73 s.", "BoltzTraP2, band interpolation and Boltzmann transport, 2 runs (10 atoms, 12 bands): 8 s (72 irreducible k-points) and 8 s (165 irreducible k-points) on 4 vCPUs (AMD EPYC).", "Together these used 21 vCPU-minutes."]}}